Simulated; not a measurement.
{"property": "formation energy and charge levels of a defect in a 2D semiconductor or insulator", "host": "monolayer WSSe (Janus 2H)", "formula": "WSSe", "defect": "N on a site of Se", "symbol": "N_Se", "series": ["Atoms on a site of Se, in monolayer WSSe, with what is put in changing", "Monolayers with N on the site of an anion, with the host changing"], "method": "Plane-wave PAW DFT in our DFT code, on a free-standing monolayer that repeats only in its plane, with no symmetry and no vibrations. r²SCAN+rVV10 made 57 rough relaxations in a cell of 48 sites at one k-point, from different sites, remade bonds, random moves and net spins, and from the lowest neutral shapes among 120 relaxations in the learned potential PET-MAD and in another. r²SCAN+rVV10 relaxed the lowest few at each charge in the main cell of 108 sites at Γ, and HSE06, which has no dispersion here, relaxed the lowest few of those, and each charge's shape at the next. r²SCAN+rVV10 also tried HSE06's lowest. rev-vdW-DF2 relaxed only r²SCAN+rVV10's lowest, or failing that HSE06's. Each of these three functionals has its own lattice, which is held. Forces were brought under 0.025 eV/Å. The charges from −2 to +2 were tried. The screened hybrid is a single point on HSE06's structure. It is r²SCAN with a share of exact exchange that follows the sheet's calculated screening, from 7% at short range to 100% at long range. Spin–orbit coupling is only in the values that name it, which are single points with any moment along the normal. Each listed charge's lowest state in the main cell was tested by our DFT code's search for lower electronic states. A charged cell is corrected to a lone defect by our own form of the dielectric-slab correction (after Komsa and others, Phys. Rev. X 4, 031044), with r²SCAN+rVV10's static polarisabilities and the far atoms' potentials.", "lab_check_and_known_error": "This kind missed its lab check for levels, sites and ionisation energies, and passed it for the type of doping. The levels were measured by tunnelling in Mo and W dichalcogenides on substrates, while these sheets are free, and are themselves uncertain by 0.1 to 0.35 eV. With spin–orbit shifts added, HSE06's one-electron levels missed 21 measured depths by 0.30 eV on average (14% of the gap, against a mark of 10%), mostly by being shallower, and ordered 87% of clearly different pairs rightly. Its charge transition levels missed 12 by 0.29 eV (15%), the screened hybrid's by 0.27 (14%), and both ordered only 55% rightly. HSE06 had the measured type of doping in 24 of 26 cases, and the site, shape or spin in 10 of 14, some of them measured on thicker crystals, and two hosts' ionisation energies missed by 3% on average. Before doubtful measurements were set aside those were 25 of 29, 10 of 15 and, for three hosts, 6%. No formation energy was checked against a measurement. In r²SCAN+rVV10, and mostly in Mo and W dichalcogenides, a cell about twice as large moved formation energies and levels by 0.02 eV on average (under 1% of the mean energy or gap), though a shallow carrier's can move by 0.2. In that functional VASP repeated 49 formation energies to 0.02 eV on average (0.7% of their mean size), and 99 levels to under 0.01 eV (0.3% of the gap). In 59 cases from across this kind, a search with three times the starts found an HSE06 state that was over 0.1 eV lower (4% of a typical gap) at 10 of 195 charges, by up to 0.85 eV, though at none in a Mo or W dichalcogenide.", "definitions": "A defect counts as named while its guests stay near their sites and no other atom leaves its own by most of a bond. Other defects of the same atoms, such as swaps, weren't searched in full. Charge transition levels are thermodynamic, between the lowest shapes and spins found at each charge, and include the weakly screened energy of charging a sheet in vacuum. Of the band gaps, only the screened hybrid's and G₀W₀'s have that energy too, so a level just beyond another method's edge (a negative depth) can be inside a free sheet's gap. The screened hybrid's depths can be a few tenths of an eV too large, as its gap is mostly wider than G₀W₀'s and lacks spin–orbit coupling. A substrate or a dielectric would narrow the gap, and make donors and acceptors shallower. A carrier spreads over the cell if its mean weight on the outer half of the atoms is over 60% of that on all. A charge that is only such a carrier isn't counted, and a method that doesn't hold a charge has no value for its levels. A defect that is positive at mid-gap acts as a donor, and one that is negative as an acceptor, while a neutral one may still be a deep trap. There two charges are given where a level lies within 0.1 eV, and a neutral defect's spread carrier counts as given up. The screening length is 2π times the in-plane polarisability. One-electron levels are Kohn–Sham eigenvalues above that method's valence band, aligned by the far atoms with no charge correction. They're among the ten bands on either side of the last filled one, less those that spread over the cell. Without spin or spin–orbit coupling each holds two electrons. HSE06's solid reservoirs have r²SCAN+rVV10's cells, which are scaled to its own minimum unless they hold layers, chains or molecules. In a limit that is rich in one of the host's elements, the monolayer sets the other's, and no further compound is considered. A method in which the monolayer is unstable against its elements has no such limits. Heights count from the bent sheet, and nearest atoms are in Å from the defect's middle, with z along the normal. Moments are Hirshfeld's. A small v is a vacancy.", "notes": ["At the charge +2, r²SCAN+rVV10 didn't hold a further hole at the defect.", "At the charge -2, r²SCAN+rVV10 didn't hold a further electron at the defect."], "host_values": {"vacuum": "Energies count from the mean of the two faces' vacuum levels. In HSE06 that of the S face, at positive z, lies 0.74 eV above the Se face's.", "lattice_constants_Å": {"HSE06": [3.222], "r²SCAN+rVV10": [3.234], "rev-vdW-DF2": [3.238]}, "bonds_in_HSE06_Å": {"W–S": [2.41], "W–Se": [2.52]}, "band_gap_eV": {"HSE06": 2.24, "screened hybrid": 2.76, "r²SCAN+rVV10": 1.85, "rev-vdW-DF2": 1.74, "r²SCAN+rVV10 with spin–orbit coupling": 1.58, "G₀W₀ from r²SCAN, on HSE06's structure": 2.54}, "valence_band_from_the_vacuum_eV": {"HSE06": -5.82, "screened hybrid": -6.12, "r²SCAN+rVV10": -5.67, "rev-vdW-DF2": -5.64, "r²SCAN+rVV10 with spin–orbit coupling": -5.43}, "static_screening_length_in_r²SCAN+rVV10_Å": 41.2, "formation_energy_eV_per_formula_unit": {"HSE06": -2.31, "r²SCAN+rVV10": -2.05, "rev-vdW-DF2": -1.95}}, "formation_energy_when_neutral_eV": {"from N₂ gas and solid Se (P3_121)": {"HSE06": 1.45, "r²SCAN+rVV10": 0.99, "rev-vdW-DF2": 0.9}}, "charge_with_the_Fermi_level_at_mid_gap": {"HSE06": "-1", "screened hybrid": "-1", "r²SCAN+rVV10": "-1", "rev-vdW-DF2": "-1"}, "charges_stable_within_the_gap": {"HSE06": [0, -1], "screened hybrid": [1, 0, -1]}, "charge_transition_levels": [{"transition": "(+1/0)", "from_the_vacuum_eV": {"HSE06": -5.94, "screened hybrid": -5.93, "r²SCAN+rVV10": -5.82, "rev-vdW-DF2": -5.83, "r²SCAN+rVV10 with spin–orbit coupling": -5.79}, "above_the_valence_band_eV": {"HSE06": -0.13, "screened hybrid": 0.19, "r²SCAN+rVV10": -0.16, "rev-vdW-DF2": -0.19, "r²SCAN+rVV10 with spin–orbit coupling": -0.36}, "below_the_conduction_band_eV": {"HSE06": 2.37, "screened hybrid": 2.58, "r²SCAN+rVV10": 2.01, "rev-vdW-DF2": 1.94, "r²SCAN+rVV10 with spin–orbit coupling": 1.94}}, {"transition": "(0/-1)", "from_the_vacuum_eV": {"HSE06": -4.9, "screened hybrid": -4.91, "r²SCAN+rVV10": -4.86, "rev-vdW-DF2": -4.9, "r²SCAN+rVV10 with spin–orbit coupling": -4.85}, "above_the_valence_band_eV": {"HSE06": 0.92, "screened hybrid": 1.21, "r²SCAN+rVV10": 0.8, "rev-vdW-DF2": 0.74, "r²SCAN+rVV10 with spin–orbit coupling": 0.58}, "below_the_conduction_band_eV": {"HSE06": 1.32, "screened hybrid": 1.55, "r²SCAN+rVV10": 1.05, "rev-vdW-DF2": 1.01, "r²SCAN+rVV10 with spin–orbit coupling": 1.0}}], "agreement_of_the_methods": "HSE06, r²SCAN+rVV10 and rev-vdW-DF2 agree on the sign of the formation energy from the elements, and span 0.55 eV, or 38% of the largest. HSE06, screened hybrid, r²SCAN+rVV10 and rev-vdW-DF2 agree on its charge at mid-gap. From the vacuum, the 4 functionals' (+1/0) levels span 0.12 eV, or 5% of HSE06's gap. From the vacuum, the 4 functionals' (0/-1) levels span 0.05 eV, or 2% of HSE06's gap.", "states": [{"charge": 1, "method": "HSE06", "net_spin_μB": 0, "structure": "One N lies 0.82 Å inwards from a site of Se, with 3 W at 1.97 Å.", "Bader_charges_e": ["N -1.28"], "one_electron_levels_in_the_gap_eV": {"HSE06": ["0.41: empty, 51% on W, 19% on S, 16% on Se, 13% on N"], "r²SCAN+rVV10 with spin–orbit coupling": ["0.03 (×2): empty"]}, "charge_correction_eV": 0.74, "nearest_atoms": ["N 0.00 0.00 -0.70", "W 0.00 -1.75 0.22", "W 1.51 0.87 0.22", "W -1.51 0.87 0.22", "S 0.00 0.00 1.94", "Se -1.57 2.73 -1.52", "Se 1.58 -2.72 -1.52", "Se -3.15 -0.01 -1.52", "Se -1.58 -2.72 -1.52", "Se 3.15 0.00 -1.52", "Se 1.57 2.73 -1.52", "W 3.23 -1.87 0.15", "W 0.00 3.73 0.15", "W -3.23 -1.87 0.15"]}, {"charge": 0, "method": "HSE06", "net_spin_μB": 1, "structure": "One N lies 0.77 Å inwards from a site of Se, with 3 W at 2.00 Å.", "largest_moments_μB": ["N 0.28", "W 0.06", "W 0.06", "W 0.06", "W 0.06", "W 0.06", "W 0.06"], "Bader_charges_e": ["N -1.27"], "one_electron_levels_in_the_gap_eV": {"HSE06": ["0.08: up, filled, 55% on W, 23% on S, 15% on Se, 8% on N", "0.75: down, empty, 45% on W, 20% on N, 18% on Se, 17% on S"], "r²SCAN+rVV10 with spin–orbit coupling": ["0.24: empty"]}, "nearest_atoms": ["N 0.00 0.00 -0.76", "W 0.00 -1.75 0.21", "W -1.51 0.87 0.21", "W 1.51 0.87 0.21", "S 0.00 0.00 1.91", "Se -3.14 0.00 -1.53", "Se -1.57 2.72 -1.53", "Se 1.57 -2.72 -1.53", "Se 1.57 2.72 -1.53", "Se -1.57 -2.72 -1.53", "Se 3.14 0.00 -1.53", "W 3.22 -1.86 0.15", "W 0.00 3.72 0.14", "W -3.22 -1.86 0.14"]}, {"charge": -1, "method": "HSE06", "net_spin_μB": 0, "structure": "One N lies 0.71 Å inwards from a site of Se, with 3 W at 2.01 Å.", "Bader_charges_e": ["N -1.33"], "one_electron_levels_in_the_gap_eV": {"HSE06": ["0.39: filled, 49% on W, 18% on S, 17% on Se, 16% on N"], "r²SCAN+rVV10 with spin–orbit coupling": ["0.21 (×2): filled"]}, "charge_correction_eV": 0.78, "nearest_atoms": ["N 0.00 0.00 -0.83", "W 1.50 0.86 0.20", "W 0.00 -1.73 0.20", "W -1.50 0.86 0.20", "S 0.00 0.00 1.90", "Se 3.13 0.01 -1.54", "Se 1.57 2.70 -1.54", "Se -3.13 0.01 -1.54", "Se -1.55 -2.71 -1.54", "Se -1.57 2.70 -1.54", "Se 1.56 -2.71 -1.54", "W 0.00 3.71 0.14", "W -3.21 -1.85 0.14", "W 3.21 -1.86 0.14"]}], "run_times": ["r²SCAN+rVV10 single point in our DFT code (48 atoms): 16 s on 4 vCPUs (AMD EPYC).", "r²SCAN+rVV10 rough relaxations of the search, up to eight in turn, in our DFT code, 14 runs (48 atoms): 23 to 2,288 s each on 4 vCPUs (AMD EPYC, Intel Xeon).", "relaxations with a learned potential, and not DFT (48 atoms): 7 s on one shared H100.", "relaxations with the learned potential PET-MAD, and not DFT (48 atoms): 120 s on 16 vCPUs (AMD EPYC).", "r²SCAN+rVV10 single point in our DFT code, 5 runs (108 atoms): 37 to 139 s each on 16 vCPUs (AMD EPYC, Intel Xeon).", "r²SCAN+rVV10 relaxation in our DFT code, 6 runs (108 atoms): 52 to 255 s each on 16 vCPUs (AMD EPYC, Intel Xeon).", "HSE06 single point in our DFT code (108 atoms): 11 s on one H200.", "HSE06 relaxation in our DFT code, 3 runs (108 atoms): 242 to 405 s each on 16 vCPUs (AMD EPYC, Intel Xeon).", "HSE06 search for a lower electronic state in our DFT code, in which at least one calculation stopped for want of memory, 2 runs (108 atoms): 1,342 to 1,942 s each on 16 vCPUs (AMD EPYC, Intel Xeon).", "HSE06 search for a lower electronic state in our DFT code, 2 runs (108 atoms): 55 to 59 s each on one H200.", "r²SCAN+rVV10 search for a lower electronic state in our DFT code, 3 runs (108 atoms): 192 to 559 s each on 16 vCPUs (AMD EPYC, Intel Xeon).", "screened hybrid single point in our DFT code (108 atoms): 29 s on one H200.", "screened hybrid single point with a search for a lower electronic state in our DFT code, 3 runs (108 atoms): 46 to 98 s each on one H200.", "rev-vdW-DF2 single point in our DFT code (108 atoms): 94 s on 16 vCPUs (Intel Xeon).", "rev-vdW-DF2 relaxation with a search for a lower electronic state in our DFT code, 3 runs (108 atoms): 91 to 143 s each on 16 vCPUs (AMD EPYC, Intel Xeon).", "r²SCAN+rVV10 spin–orbit single point in our DFT code (108 atoms): 13 s on one H200.", "r²SCAN+rVV10 spin–orbit single point with a search for a lower electronic state in our DFT code, 3 runs (108 atoms): 19 to 33 s each on one H200.", "HSE06 search for a lower electronic state in our DFT code (108 atoms): 1,220 s on 16 vCPUs (AMD EPYC)."]}